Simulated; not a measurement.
{"formula": "K3ErSi3O8(OH)2", "space_group": "Pnma", "property": "point defect", "of": {"defect": "Ba on K's site", "site": ["K", "4c", 0.1273, 0.25, 0.0815]}, "method": {"name": "HSE06 supercell at one k-point, with the atoms held where r²SCAN left them after a search in PBEsol, and corrected for its size", "program": "VASP 6.6.1, with our DFT code for the band gap and the permittivities, and pydefect 0.10.1 for the correction"}, "notes": ["Charges from +1 to −1 were calculated, in a supercell of 152 atoms whose images lie 11.7 Å apart. There, at one mean-value k-point, away from Γ, VASP relaxed eleven defect structures with PBEsol, and then, with r²SCAN, the best at each charge that the defect held. A relaxation stops, often at its first step in the second functional, once it is predicted to gain under 4 meV more in the first or 8 meV in the second, and that gain is counted. One that runs out of steps may have up to 50 meV left. The size correction (after Kumagai and Oba) uses a static permittivity of 6.5 to 12.2 by axis. Of two sites it is on the one that is lowest at a charge of +1, by 0.18 eV in PBEsol. Its other charges were started only there, and on another site its levels may differ.", "Only the nearest neighbours are listed, so longer bonds may be left out.", "The remaining notes are on the crystal's structure and ground state.", "Er is calculated as trivalent, with its 4f electrons held in the core, so their moment and levels are left out. Its PAW file is pslibrary's, regenerated with an added f projector that was set by agreement with VASP.", "The gap in r²SCAN is usually too narrow, but the 4f levels that are left out, above all Pr's and Tb's, can really lie inside a wide gap, and make the real one narrower still."], "caution": "Some of these results are doubtful; see the notes after them.", "structure": {"cell": {"a": 13.141, "b": 13.466, "c": 5.846}, "sites": [["K", "4c", 0.1273, 0.25, 0.0815], ["K", "8d", 0.1379, 0.0151, 0.4135], ["Er", "4c", 0.4596, 0.25, 0.9135], ["H", "8d", 0.0713, 0.0619, 0.8859], ["Si", "4c", 0.2474, 0.25, 0.5853], ["Si", "8d", 0.0986, 0.6035, 0.9126], ["O", "4c", 0.1261, 0.25, 0.5756], ["O", "4c", 0.2962, 0.25, 0.8351], ["O", "8d", 0.0313, 0.6307, 0.1354], ["O", "8d", 0.0429, 0.6305, 0.6765], ["O", "8d", 0.1305, 0.0166, 0.9133], ["O", "8d", 0.2128, 0.6532, 0.9336]], "relaxed_in": "r²SCAN", "starting_structure": "a calculated one from the Materials Project"}, "values": {"host_band_gap_eV": 6.53, "stable_charges": [1, 0], "transition_levels": [{"charges": "+1/0", "above_valence_band_eV": 6.44, "below_conduction_band_eV": 0.1, "kind": "shallow donor"}]}, "ground_state": {"method": "r²SCAN", "program": "our DFT code", "energy_above_hull_meV_per_atom": 0, "magnetic_order_without_4f_moments": "none"}, "notes_on_the_results": {"notes": ["VASP then ran HSE06 on two of the defect's structures and on the perfect cell, with the atoms held. Those are the states that were stable in r²SCAN or might become so, and the hybrid hasn't tested any other charge. The valence-band top is the perfect cell's highest level, moved by r²SCAN's step from its k-point to the true top, and the gap of 6.5 eV is HSE06's by our DFT code. The 4f electrons of Er are held in the core, so any band edge, level or trapping that they would bring is left out.", "As the Fermi level rises through the gap, the defect's charge goes from +1 to 0. (+1/0) is shallow: no deeper state of its electron was found, and a hydrogen-like model with a calculated band mass of 0.48 free-electron masses binds it by roughly 0.095 eV. No negative state was found to be stable in the gap.", "Counting from the valence-band top, the study from r²SCAN's energies, in the same gap, has (+1/0) shallow, about 0.095 eV from the conduction-band bottom by a hydrogen-like model.", "At a charge of +1, it has 9 O at 2.67 to 3.21 Å and 2 H at 2.91 Å, where K had 9 O at 2.65 to 3.22 Å and 2 H at 2.87 Å.", "In HSE06 some of the charge is in a band at a charge of 0, so that state is left out.", "At a charge of −1 the extra electrons spread widely from each of the search's usual starting structures that settled in PBEsol, whose conduction band lies too low. So four distorted starting structures were relaxed again at a k-point where that band lies 0.82 eV higher. None gave a settled structure with those electrons localised in the gap. A DX centre isn't ruled out.", "These further numbers aren't settled. A state at a charge of 0 isn't counted, since some of the charge is in a band. If it is counted, then by HSE06's own states, at +1 and 0, (+1/0) lies 0.03 eV inside the conduction band. The energy of so spread an electron depends on the cell. At its one k-point, the perfect crystal's lowest empty level lies 0.31 eV above the conduction-band bottom, and the electron gains up to 0.06 eV by exchange with itself.", "A shallow level's depth isn't the hybrid's own, since the model takes its mass and permittivity from the study in r²SCAN. HSE06 often makes so wide a gap too narrow, by a few tenths of an eV or, in the widest, by over 2 eV, so levels may lie further from one edge or both than is given, and one just inside the true gap may be missed."], "on_the_method": {"known_error": "Twenty donors' levels were 0.13 eV from measured ones on average, but the eight deeper than 0.1 eV were 0.3 off and the worst 1.2."}}, "run_times": {"this_property": ["Our DFT code, r²SCAN single point (76 atoms, 8 k-points): 34 s on 4 vCPUs (AMD EPYC).", "Our DFT code, HSE06 single point (76 atoms, 6 k-points): 3.7 min on 32 vCPUs (AMD EPYC).", "Our DFT code, r²SCAN single point with band energies (76 atoms, 45 k-points, bands at 4 k-points): 25 s on 16 vCPUs (AMD EPYC).", "Our DFT code, r²SCAN DFPT Γ-point phonons, permittivity and Born charges with their ground state (76 atoms, 8 k-points): 67 min on 16 vCPUs (AMD EPYC).", "pydefect, finite-size charge corrections, 12 runs: 2 to 4 s each on 4 vCPUs, summing to 38 s.", "Its runs, timed or not, include those on the perfect crystal, and the semilocal search for the defect's structures."]}}